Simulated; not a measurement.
{"formula": "MgZnSe2", "space_group": "P3m1", "property": "point defect", "of": {"defect": "Zn on Se's site", "site": ["Se", "1a", 0, 0, 0.6157]}, "method": {"name": "r²SCAN+rVV10 supercell at one k-point, searched from several starting structures in PBEsol, corrected for its size, and set against HSE06's band edges", "program": "VASP 6.6.1, with our DFT code for the band edges and the permittivity, and pydefect 0.10.1 for the correction"}, "notes": ["Charges from +2 to −4 were calculated, in a supercell of 48 atoms whose images lie 10.6 Å apart. There, at one mean-value k-point, away from Γ, VASP relaxed 23 defect structures with PBEsol, and then, with r²SCAN+rVV10, the best at each charge that the defect held. A relaxation stops, often at its first step in the second functional, once it is predicted to gain under 4 meV more in the first or 8 meV in the second, and that gain is counted. One that runs out of steps may have up to 50 meV left. The size correction (after Kumagai and Oba) uses a static permittivity of 8.0 to 8.1 by axis. Of two sites it is on the one that is lowest at a charge of −4, by 1.83 eV in PBEsol. Its other charges were started only there, and on another site its levels may differ.", "The remaining notes are on the crystal's structure and ground state.", "The gap in r²SCAN+rVV10 is typically 20 to 30% too narrow, by our tests."], "caution": "Some of these results are doubtful; see the notes after them.", "values": {"host_band_gap_eV": 2.77, "stable_charges": [2, 1, 0, -1], "further_charges_may_be_stable": true, "transition_levels": [{"charges": "+2/+1", "above_valence_band_eV": 1.43, "below_conduction_band_eV": 1.34}, {"charges": "+1/0", "above_valence_band_eV": 1.85, "below_conduction_band_eV": 0.93}, {"charges": "0/-1", "above_valence_band_eV": 2.4, "below_conduction_band_eV": 0.38}], "formation_energy_with_fermi_level_at_valence_band_top_eV": {"+2": -0.21, "+1": 1.23, "0": 3.08, "-1": 5.47, "-2": 8.49}, "formation_energy_with_fermi_level_in_mid_gap_eV": 2.57, "growth_for_these_energies": {"favours_the_defect": "most", "chemical_potentials_from_elements_at_0_K_eV": {"Zn": 0.0, "Se": -1.66}, "in_equilibrium_with": ["the phases into which the crystal would decompose, in its place", "elemental Zn", "solid ZnSe from the Materials Project"]}, "opposite_growth": {"chemical_potentials_from_elements_at_0_K_eV": {"Zn": -1.59, "Se": -0.07}, "in_equilibrium_with": ["the phases into which the crystal would decompose, in its place", "solid MgSe from the Materials Project", "solid ZnSe from the Materials Project", "solid MgSe₂ from the Materials Project"], "adds_to_formation_energy_eV": 3.18}, "unpaired_electrons": {"+2": 0, "+1": 1, "0": 0, "-1": 1}, "capture_of_a_carrier": {"charge_before": 1, "captures": "hole", "zero_phonon_line_eV": 1.43, "relaxation_energy_eV": 0.61, "mean_phonon_energy_meV": 18, "huang_rhys_factor": 33.0, "classical_barrier_to_nonradiative_capture_eV": 0.28, "emission_peak_if_radiative_eV": 0.82, "emission_width_at_300_K_eV": 0.43}}, "structure": {"cell": {"a": 4.086, "c": 6.706}, "sites": [["Mg", "1a", 0, 0, 0], ["Zn", "1b", "1/3", "2/3", 0.4989], ["Se", "1a", 0, 0, 0.6157], ["Se", "1b", "1/3", "2/3", 0.1341]], "relaxed_in": "r²SCAN+rVV10", "starting_structure": "a calculated one from the Open Quantum Materials Database"}, "ground_state": {"method": "r²SCAN+rVV10", "program": "our DFT code", "energy_above_hull_meV_per_atom": 33, "magnetic_order": "none"}, "notes_on_the_results": {"notes": ["Aligned by the mean electrostatic potential, HSE06's valence-band top lies 0.33 eV below r²SCAN+rVV10's, and its conduction-band bottom 0.21 eV above r²SCAN+rVV10's, whose gap is 2.23 eV with the supercell's settings. Unless it is said below, a deep level stays put while those edges move, so its depth changes by that edge's shift.", "At a charge of −1, with one unpaired electron and 62% of the atoms' spin on three Zn, it has 3 Zn at 2.37 to 2.42 Å and 1 Mg at 2.67 Å, where Se had 3 Zn at 2.49 Å and 1 Mg at 2.58 Å, and lies 0.4 Å off the site, and one Zn atom has moved 0.7 Å off its site. At a charge of 0, it has 3 Zn at 2.39 to 2.80 Å and 1 Mg at 2.79 Å, where Se had 3 Zn at 2.49 Å and 1 Mg at 2.58 Å, and lies 0.4 Å off the site. At a charge of +1, with one unpaired electron and 61% of the atoms' spin on three Zn, it has 2 Zn at 2.50 Å and 1 Mg at 3.04 Å, where Se had 3 Zn at 2.49 Å and 1 Mg at 2.58 Å (of which 1 Zn is now 3.11 Å away), and lies 0.4 Å off the site. At a charge of +2, it has 3 Zn at 2.71 to 2.86 Å, 1 Se at 3.29 Å and 1 Mg at 3.39 Å, where Se had 3 Zn at 2.49 Å and 1 Mg at 2.58 Å (of which 1 Mg is now 3.86 Å away), and lies 0.8 Å off the site.", "At a charge of −2 it or the atoms near it can rearrange, but the best such structure that was found misses being stable by 0.24 eV where it comes nearest: it has 3 Zn at 2.31 to 2.38 Å and 1 Mg at 2.58 Å, where Se had 3 Zn at 2.49 Å and 1 Mg at 2.58 Å, and lies 0.4 Å off the site, and one Zn atom has moved 0.8 Å off its site.", "These energies put the crystal 33 meV per atom above its competing phases of other formulas, so it is taken as level with them, which narrows the chemical potentials' range or fixes them.", "At a charge of +1 the defect can capture a hole from the valence-band top, which frees 1.43 eV. The atoms then move, by 6.5 amu^½ Å in mass-weighted distance, and give 0.61 eV to phonons, so the emission peaks at 0.82 eV. Of that relaxation, 0.12 eV is the correction for the cell's size, mostly for the ions' polarisation beyond it. The motion and its forces are only those within the cell. By the forces that set off that motion, the phonons' mean energy is 18 meV, and so the Huang–Rhys factor is 33. That makes the band 0.25 eV wide at half its height in the cold, and 0.43 eV at 300 K. The two states' parabolas cross 0.28 eV up, which is the classical barrier to capture without light. Any error in HSE06's gap passes into these energies. Stiff modes rule the phonons' mean energy, so the Huang–Rhys factor is a lower bound. In our tests in GaN, this method's emission peaks were 0.15 to 0.9 eV too low.", "A separate search, for the crystal's doping limits, found this defect lower, with a formation energy at the valence-band top of −0.36 eV at a charge of +2, though perhaps on another site. So a stable charge or a level may be missing or wrong here.", "With the Fermi level at the valence-band top, the formation energy is 12.59 eV at a charge of −3 and 16.94 eV at −4. By these runs those charges are never stable, and in a larger cell the defect may not keep them.", "With the Fermi level less than 0.10 eV above the valence-band top its energy is below zero, so it would form until it had pushed the Fermi level back.", "Only the nearest neighbours are listed, so longer bonds may be left out. HSE06 often makes so wide a gap too narrow, by a few tenths of an eV or, in the widest, by over 2 eV, so levels may lie further from one edge or both than is given, and one just inside the true gap may be missed. The edges' error also passes into the formation energies of charged states, and of those with a shallow or localised carrier.", "The remaining notes are on the crystal's structure and ground state.", "Another structure of this formula, one from Alexandria in space group Pna2_1, lies 9 meV per atom below the crystal."], "on_the_method": {"known_error": "This sort of defect wasn't checked systematically, but donors' levels deeper than 0.1 eV were 0.4 eV from measured ones on average, and anion vacancies' 0.6 eV; formation energies were 0.5 eV off for Schottky and Frenkel pairs, nearly all in halides, and a like calculation of neutral oxygen vacancies was 0.8 eV off."}}, "run_times": {"this_property": ["Our DFT code, r²SCAN single point, 2 runs (4 atoms): 5 s (450 k-points) and 6 s (144 k-points) on 4 vCPUs (AMD EPYC).", "Our DFT code, r²SCAN single point with band energies, 2 runs (4 atoms, 144 k-points): 4 s (bands at 4 k-points) and 6 s (bands at 82 k-points) on 4 vCPUs (AMD EPYC).", "Our DFT code, HSE06 single point (4 atoms, 144 k-points): 14 s on 16 vCPUs (AMD EPYC).", "Our DFT code, r²SCAN single point with band energies (4 atoms, 240 k-points, bands at 4 k-points): 7 s on 4 vCPUs (AMD EPYC).", "Our DFT code, r²SCAN DFPT Γ-point phonons, permittivity and Born charges with their ground state (4 atoms, 196 k-points, further k-points of its own for the field's response): 58 s on 4 vCPUs (AMD EPYC).", "pydefect, finite-size charge corrections, 28 runs: 2 to 3 s each on 4 vCPUs (AMD EPYC), summing to 61 s.", "Its runs, timed or not, include those on the perfect crystal, and any on an element, but not those behind its hull of competing phases."]}}